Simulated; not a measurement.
{"series": "Crystals in Pm-3m with 1 Y and 1 X in the primitive cell: Hall coefficients", "what_changes": "the element X, and at times its site or the structure's type", "about": "These values are gathered from the members' own records, and the series may have further members that aren't given here. A pair of members is compared in the methods that have both. The methods disagree on it if two put it in opposite orders, each by more than any stated margin, and it's otherwise too close to tell if one is within that margin. Signs are counted likewise. A percentage is null where the mean size is within the margin. Agreement between methods doesn't show that they're right.", "quantities": [{"quantity": "the mean weak-field Hall coefficient at 295 K, for equal mean free paths, in 1e-10 m³/C", "methods_and_checks": ["Plane-wave PAW DFT, on perfect crystals at zero pressure, some of which may really be disordered, or stable only at another pressure or temperature. The main method is r²SCAN. Every method takes the main one's 0 K lattice. The transport is semiclassical, and the scattering isn't calculated: all states are assumed to have equal paths. The mean is a third of the Hall tensor's trace, and is negative for electrons. Our Hall coefficients missed their lab check, which was fixed beforehand for equal paths. In 15 nonmagnetic compounds at room temperature, two of them silicides and none an aluminide, the main method's differed from the measured ones by a median 59%, with one sign wrong, and 5 of 14 elements' signs were wrong too. For equal times the compounds' differed by 57%, with no sign wrong. With the phonons' own scattering they differed by 39%, with no sign wrong, in the 14 that gave a value. Most of the measurements are of films or were read off figures, and three doubtful ones were left out. Other studies of three of our worst misses, which we looked for only afterwards, differ from those used by up to tenfold and lie nearer to ours, so these figures may overstate our errors up to twofold."], "members": [{"member": "YMg (Pm-3m)", "note": "The mean Hall coefficient's sign depends on the scattering: r²SCAN's for equal paths is the opposite of that for the phonons' own scattering in r²SCAN and RPBE, and so may be wrong.", "r²SCAN": 1.78, "PBEsol": 1.93, "LAK": 1.55, "HSE06": 1.49, "r²SCAN with spin–orbit coupling": 1.71}, {"member": "YAl (Pm-3m)", "r²SCAN": -4.34, "PBEsol": -4.64, "LAK": -2.89, "HSE06": -4.35, "r²SCAN with spin–orbit coupling": -4.34}, {"member": "YCu (Pm-3m)", "note": "In HSE06 the program warned of a possible lower state, with a gap or unpaired spins, though true metals can get that warning too. None was searched for.", "r²SCAN": 1.19, "PBEsol": 1.38, "LAK": 1.06, "HSE06": 1.19, "r²SCAN with spin–orbit coupling": 1.18}, {"member": "YRh (Pm-3m)", "note": "The mean Hall coefficient's sign depends on the scattering: r²SCAN's for equal paths is the opposite of that for equal times and the phonons' own scattering in r²SCAN and PBEsol, and so may be wrong. In r²SCAN its bands' parts of the mean Hall coefficient for equal paths nearly cancel, so unequal scattering could change even its sign.", "r²SCAN": -0.258, "PBEsol": -0.607, "LAK": 0.246, "HSE06": 0.119, "r²SCAN with spin–orbit coupling": -0.133}, {"member": "YAg (Pm-3m)", "note": "In HSE06 the program warned of a possible lower state, with a gap or unpaired spins, though true metals can get that warning too. None was searched for.", "r²SCAN": 1.16, "PBEsol": 1.44, "LAK": 1.02, "HSE06": 1.02, "r²SCAN with spin–orbit coupling": 1.14}, {"member": "YCd (Pm-3m)", "r²SCAN": 1.58, "PBEsol": 1.63, "LAK": 1.63, "HSE06": 1.62, "r²SCAN with spin–orbit coupling": 1.49}, {"member": "YIn (Pm-3m)", "r²SCAN": -6.12, "PBEsol": -6.01, "LAK": -6.47, "HSE06": -5.92, "r²SCAN with spin–orbit coupling": -6.16}, {"member": "YAu (Pm-3m)", "note": "In HSE06 the program warned of a possible lower state, with a gap or unpaired spins, though true metals can get that warning too. None was searched for. In r²SCAN its bands' parts of the mean Hall coefficient for equal paths nearly cancel, so unequal scattering could change even its sign.", "r²SCAN": 0.675, "PBEsol": 0.859, "LAK": 0.502, "HSE06": 0.52, "r²SCAN with spin–orbit coupling": 0.161}, {"member": "YHg (Pm-3m)", "note": "The mean Hall coefficient's sign depends on the scattering: r²SCAN's for equal paths is the opposite of that for equal times and the phonons' own scattering in r²SCAN and PBEsol, and so may be wrong.", "r²SCAN": 1.09, "PBEsol": 0.784, "LAK": 1.05, "HSE06": 1.06, "r²SCAN with spin–orbit coupling": 0.783}, {"member": "YTl (Pm-3m)", "note": "In r²SCAN its bands' parts of the mean Hall coefficient for equal paths nearly cancel, so unequal scattering could change even its sign.", "r²SCAN": -2.17, "PBEsol": -2.92, "LAK": -1.9, "HSE06": -2.01, "r²SCAN with spin–orbit coupling": -2.09}], "agreement": {"margin": 0.05, "all methods": {"on_each_member's_sign": {"agree": 9, "disagree": 1}, "on_each_pair's_order": {"agree": 40, "disagree": 3, "too_close_to_tell": 2}}, "PBEsol against r²SCAN": {"on_each_member's_sign": {"agree": 10, "disagree": 0}, "on_each_pair's_order": {"agree": 43, "disagree": 1, "too_close_to_tell": 1}, "mean_difference": -0.0741, "mean_absolute_difference_as_percent_of_the_mean_size": 13.1, "mean_absolute_difference_in_changes_between_members_as_percent_of_their_mean_size": 12.6}, "LAK against r²SCAN": {"on_each_member's_sign": {"agree": 9, "disagree": 1}, "on_each_pair's_order": {"agree": 41, "disagree": 1, "too_close_to_tell": 3}, "mean_difference": 0.121, "mean_absolute_difference_as_percent_of_the_mean_size": 16.4, "mean_absolute_difference_in_changes_between_members_as_percent_of_their_mean_size": 18.1}, "HSE06 against r²SCAN": {"on_each_member's_sign": {"agree": 9, "disagree": 1}, "on_each_pair's_order": {"agree": 42, "disagree": 1, "too_close_to_tell": 2}, "mean_difference": 0.0152, "mean_absolute_difference_as_percent_of_the_mean_size": 6.9, "mean_absolute_difference_in_changes_between_members_as_percent_of_their_mean_size": 7.6}, "r²SCAN with spin–orbit coupling against r²SCAN": {"on_each_member's_sign": {"agree": 10, "disagree": 0}, "on_each_pair's_order": {"agree": 44, "disagree": 0, "too_close_to_tell": 1}, "mean_difference": -0.0846, "mean_absolute_difference_as_percent_of_the_mean_size": 6.2, "mean_absolute_difference_in_changes_between_members_as_percent_of_their_mean_size": 6.8}}}, {"quantity": "the mean weak-field Hall coefficient at 295 K, for equal relaxation times, in 1e-10 m³/C", "methods_and_checks": ["Plane-wave PAW DFT, on perfect crystals at zero pressure, some of which may really be disordered, or stable only at another pressure or temperature. The main method is r²SCAN. Every method takes the main one's 0 K lattice. The transport is semiclassical, and the scattering isn't calculated: all states are assumed to have equal times. The mean is a third of the Hall tensor's trace, and is negative for electrons. Our Hall coefficients missed their lab check, which was fixed beforehand for equal paths. In 15 nonmagnetic compounds at room temperature, two of them silicides and none an aluminide, the main method's differed from the measured ones by a median 59%, with one sign wrong, and 5 of 14 elements' signs were wrong too. For equal times the compounds' differed by 57%, with no sign wrong. With the phonons' own scattering they differed by 39%, with no sign wrong, in the 14 that gave a value. Most of the measurements are of films or were read off figures, and three doubtful ones were left out. Other studies of three of our worst misses, which we looked for only afterwards, differ from those used by up to tenfold and lie nearer to ours, so these figures may overstate our errors up to twofold."], "members": [{"member": "YMg (Pm-3m)", "note": "The mean Hall coefficient's sign depends on the scattering: r²SCAN's for equal paths is the opposite of that for the phonons' own scattering in r²SCAN and RPBE, and so may be wrong.", "r²SCAN": 0.377, "PBEsol": 0.205, "LAK": 1.07, "HSE06": 0.659, "r²SCAN with spin–orbit coupling": 0.476}, {"member": "YAl (Pm-3m)", "r²SCAN": -7.17, "PBEsol": -8.46, "LAK": -6.11, "HSE06": -5.79, "r²SCAN with spin–orbit coupling": -7.17}, {"member": "YCu (Pm-3m)", "note": "In HSE06 the program warned of a possible lower state, with a gap or unpaired spins, though true metals can get that warning too. None was searched for.", "r²SCAN": 0.982, "PBEsol": 1.35, "LAK": 0.776, "HSE06": 1.06, "r²SCAN with spin–orbit coupling": 0.947}, {"member": "YRh (Pm-3m)", "note": "The mean Hall coefficient's sign depends on the scattering: r²SCAN's for equal paths is the opposite of that for equal times and the phonons' own scattering in r²SCAN and PBEsol, and so may be wrong. In r²SCAN its bands' parts of the mean Hall coefficient for equal paths nearly cancel, so unequal scattering could change even its sign.", "r²SCAN": 1.04, "PBEsol": 0.348, "LAK": 2.02, "HSE06": 1.84, "r²SCAN with spin–orbit coupling": -0.059}, {"member": "YAg (Pm-3m)", "note": "In HSE06 the program warned of a possible lower state, with a gap or unpaired spins, though true metals can get that warning too. None was searched for.", "r²SCAN": 1.0, "PBEsol": 1.48, "LAK": 0.819, "HSE06": 0.931, "r²SCAN with spin–orbit coupling": 0.968}, {"member": "YCd (Pm-3m)", "r²SCAN": 1.73, "PBEsol": 2.36, "LAK": 1.63, "HSE06": 1.22, "r²SCAN with spin–orbit coupling": 1.78}, {"member": "YIn (Pm-3m)", "r²SCAN": -11.8, "PBEsol": -13.1, "LAK": -12.2, "HSE06": -9.66, "r²SCAN with spin–orbit coupling": -11.9}, {"member": "YAu (Pm-3m)", "note": "In HSE06 the program warned of a possible lower state, with a gap or unpaired spins, though true metals can get that warning too. None was searched for. In r²SCAN its bands' parts of the mean Hall coefficient for equal paths nearly cancel, so unequal scattering could change even its sign.", "r²SCAN": 0.53, "PBEsol": 0.864, "LAK": 0.38, "HSE06": 0.604, "r²SCAN with spin–orbit coupling": 0.522}, {"member": "YHg (Pm-3m)", "note": "The mean Hall coefficient's sign depends on the scattering: r²SCAN's for equal paths is the opposite of that for equal times and the phonons' own scattering in r²SCAN and PBEsol, and so may be wrong.", "r²SCAN": -0.728, "PBEsol": -1.16, "LAK": -0.8, "HSE06": -0.112, "r²SCAN with spin–orbit coupling": -1.65}, {"member": "YTl (Pm-3m)", "note": "In r²SCAN its bands' parts of the mean Hall coefficient for equal paths nearly cancel, so unequal scattering could change even its sign.", "r²SCAN": -8.82, "PBEsol": -10.2, "LAK": -8.76, "HSE06": -6.96, "r²SCAN with spin–orbit coupling": -9.85}], "agreement": {"margin": 0.05, "all methods": {"on_each_member's_sign": {"agree": 9, "disagree": 1}, "on_each_pair's_order": {"agree": 36, "disagree": 9}}, "PBEsol against r²SCAN": {"on_each_member's_sign": {"agree": 10, "disagree": 0}, "on_each_pair's_order": {"agree": 41, "disagree": 2, "too_close_to_tell": 2}, "mean_difference": -0.345, "mean_absolute_difference_as_percent_of_the_mean_size": 20.7, "mean_absolute_difference_in_changes_between_members_as_percent_of_their_mean_size": 17.8}, "LAK against r²SCAN": {"on_each_member's_sign": {"agree": 10, "disagree": 0}, "on_each_pair's_order": {"agree": 39, "disagree": 4, "too_close_to_tell": 2}, "mean_difference": 0.168, "mean_absolute_difference_as_percent_of_the_mean_size": 11.4, "mean_absolute_difference_in_changes_between_members_as_percent_of_their_mean_size": 11.2}, "HSE06 against r²SCAN": {"on_each_member's_sign": {"agree": 10, "disagree": 0}, "on_each_pair's_order": {"agree": 41, "disagree": 2, "too_close_to_tell": 2}, "mean_difference": 0.665, "mean_absolute_difference_as_percent_of_the_mean_size": 22.8, "mean_absolute_difference_in_changes_between_members_as_percent_of_their_mean_size": 19.6}, "r²SCAN with spin–orbit coupling against r²SCAN": {"on_each_member's_sign": {"agree": 9, "disagree": 1}, "on_each_pair's_order": {"agree": 39, "disagree": 3, "too_close_to_tell": 3}, "mean_difference": -0.308, "mean_absolute_difference_as_percent_of_the_mean_size": 9.9, "mean_absolute_difference_in_changes_between_members_as_percent_of_their_mean_size": 9.8}}}, {"quantity": "the mean weak-field Hall coefficient at 295 K, for the phonons' own scattering, in 1e-10 m³/C", "methods_and_checks": ["Plane-wave PAW DFT, on perfect crystals at zero pressure, some of which may really be disordered, or stable only at another pressure or temperature. The main method is r²SCAN. The linearised Boltzmann equation was solved at 295 K, at each functional's own 0 K lattice and without spin–orbit coupling, with harmonic phonons and their couplings from density-functional perturbation theory. It leaves out thermal expansion, anharmonicity, defects and all other scattering. The mean is a third of the Hall tensor's trace, and is negative for electrons. Our Hall coefficients missed their lab check, which was fixed beforehand for equal paths. In 15 nonmagnetic compounds at room temperature, two of them silicides and none an aluminide, the main method's differed from the measured ones by a median 59%, with one sign wrong, and 5 of 14 elements' signs were wrong too. For equal times the compounds' differed by 57%, with no sign wrong. With the phonons' own scattering they differed by 39%, with no sign wrong, in the 14 that gave a value. Most of the measurements are of films or were read off figures, and three doubtful ones were left out. Other studies of three of our worst misses, which we looked for only afterwards, differ from those used by up to tenfold and lie nearer to ours, so these figures may overstate our errors up to twofold."], "members": [{"member": "YMg (Pm-3m)", "note": "In r²SCAN, PBEsol and RPBE the program puts the Hall tensor's numerical error at over 5%.", "r²SCAN": -0.092, "PBEsol": 0.003, "RPBE": -0.224}, {"member": "YAl (Pm-3m)", "note": "In r²SCAN, PBEsol and RPBE the program warned that its phonons hadn't converged with their meshes.", "r²SCAN": -3.72, "PBEsol": -4.47, "RPBE": -4.86}, {"member": "YCu (Pm-3m)", "note": "In HSE06 the program warned of a possible lower state, with a gap or unpaired spins, though true metals can get that warning too. None was searched for. In r²SCAN the program warned that its phonons hadn't converged with their meshes.", "r²SCAN": 1.45, "PBEsol": 1.84, "RPBE": 1.83}, {"member": "YRh (Pm-3m)", "note": "In RPBE the program puts the Hall tensor's numerical error at over 5%. In r²SCAN, PBEsol and RPBE the resistivity hadn't converged with the scattering's mesh.", "r²SCAN": 0.926, "PBEsol": 0.725, "RPBE": -0.026}, {"member": "YAg (Pm-3m)", "note": "In HSE06 the program warned of a possible lower state, with a gap or unpaired spins, though true metals can get that warning too. None was searched for.", "r²SCAN": 1.18, "PBEsol": 1.8, "RPBE": 1.83}, {"member": "YCd (Pm-3m)", "r²SCAN": 0.541, "PBEsol": 1.79, "RPBE": 0.906}, {"member": "YIn (Pm-3m)", "r²SCAN": -7.94, "PBEsol": -10.2, "RPBE": -8.05}, {"member": "YAu (Pm-3m)", "note": "In HSE06 the program warned of a possible lower state, with a gap or unpaired spins, though true metals can get that warning too. None was searched for. In r²SCAN the program puts the Hall tensor's numerical error at over 5%.", "r²SCAN": 0.129, "PBEsol": 0.706, "RPBE": 0.813}, {"member": "YHg (Pm-3m)", "note": "With the phonons' scattering, the methods disagree on the mean Hall coefficient's sign.", "r²SCAN": -0.806, "PBEsol": -1.27, "RPBE": 0.403}, {"member": "YTl (Pm-3m)", "r²SCAN": -4.84, "PBEsol": -7.14, "RPBE": -5.26}], "agreement": {"margin": 0.05, "all methods": {"on_each_member's_sign": {"agree": 7, "disagree": 1, "too_close_to_tell": 2}, "on_each_pair's_order": {"agree": 38, "disagree": 4, "too_close_to_tell": 3}}, "PBEsol against r²SCAN": {"on_each_member's_sign": {"agree": 9, "disagree": 0, "too_close_to_tell": 1}, "on_each_pair's_order": {"agree": 40, "disagree": 1, "too_close_to_tell": 4}, "mean_difference": -0.304, "mean_absolute_difference_as_percent_of_the_mean_size": 41.2, "mean_absolute_difference_in_changes_between_members_as_percent_of_their_mean_size": 40.0}, "RPBE against r²SCAN": {"on_each_member's_sign": {"agree": 8, "disagree": 1, "too_close_to_tell": 1}, "on_each_pair's_order": {"agree": 40, "disagree": 4, "too_close_to_tell": 1}, "mean_difference": 0.0534, "mean_absolute_difference_as_percent_of_the_mean_size": 27.9, "mean_absolute_difference_in_changes_between_members_as_percent_of_their_mean_size": 25.9}}}, {"quantity": "the transverse magnetoresistance at 295 K, in 10 T and for a path of 10 nm, in %", "methods_and_checks": ["Plane-wave PAW DFT, on perfect crystals at zero pressure, some of which may really be disordered, or stable only at another pressure or temperature. The main method is r²SCAN. Every method takes the main one's 0 K lattice. The transport is semiclassical, and the scattering isn't calculated: all states are assumed to have equal paths. It's a mean over three axes at right angles, and has no lab check."], "members": [{"member": "YMg (Pm-3m)", "r²SCAN": 0.72, "PBEsol": 0.69, "LAK": 0.82, "HSE06": 0.75, "r²SCAN with spin–orbit coupling": 0.7}, {"member": "YAl (Pm-3m)", "r²SCAN": 0.66, "PBEsol": 0.66, "LAK": 0.54, "HSE06": 0.66, "r²SCAN with spin–orbit coupling": 0.66}, {"member": "YCu (Pm-3m)", "note": "In HSE06 the program warned of a possible lower state, with a gap or unpaired spins, though true metals can get that warning too. None was searched for.", "r²SCAN": 0.33, "PBEsol": 0.29, "LAK": 0.38, "HSE06": 0.36, "r²SCAN with spin–orbit coupling": 0.32}, {"member": "YRh (Pm-3m)", "r²SCAN": 3.8, "PBEsol": 4.1, "LAK": 3.5, "HSE06": 3.4, "r²SCAN with spin–orbit coupling": 3.5}, {"member": "YAg (Pm-3m)", "note": "In HSE06 the program warned of a possible lower state, with a gap or unpaired spins, though true metals can get that warning too. None was searched for.", "r²SCAN": 0.56, "PBEsol": 0.48, "LAK": 0.64, "HSE06": 0.64, "r²SCAN with spin–orbit coupling": 0.5}, {"member": "YCd (Pm-3m)", "r²SCAN": 1.5, "PBEsol": 1.6, "LAK": 1.3, "HSE06": 1.3, "r²SCAN with spin–orbit coupling": 1.2}, {"member": "YIn (Pm-3m)", "r²SCAN": 0.74, "PBEsol": 0.73, "LAK": 0.79, "HSE06": 0.71, "r²SCAN with spin–orbit coupling": 0.75}, {"member": "YAu (Pm-3m)", "note": "In HSE06 the program warned of a possible lower state, with a gap or unpaired spins, though true metals can get that warning too. None was searched for.", "r²SCAN": 0.65, "PBEsol": 0.6, "LAK": 0.72, "HSE06": 0.76, "r²SCAN with spin–orbit coupling": 0.37}, {"member": "YHg (Pm-3m)", "r²SCAN": 1.0, "PBEsol": 1.1, "LAK": 1.1, "HSE06": 1.1, "r²SCAN with spin–orbit coupling": 0.6}, {"member": "YTl (Pm-3m)", "r²SCAN": 0.69, "PBEsol": 0.77, "LAK": 0.68, "HSE06": 0.62, "r²SCAN with spin–orbit coupling": 0.74}], "agreement": {"margin": 0.01, "all methods": {"on_each_member's_sign": {"agree": 10, "disagree": 0}, "on_each_pair's_order": {"agree": 30, "disagree": 14, "too_close_to_tell": 1}}, "PBEsol against r²SCAN": {"on_each_member's_sign": {"agree": 10, "disagree": 0}, "on_each_pair's_order": {"agree": 42, "disagree": 2, "too_close_to_tell": 1}, "mean_difference": 0.037, "mean_absolute_difference_as_percent_of_the_mean_size": 7.4, "mean_absolute_difference_in_changes_between_members_as_percent_of_their_mean_size": 13.8}, "LAK against r²SCAN": {"on_each_member's_sign": {"agree": 10, "disagree": 0}, "on_each_pair's_order": {"agree": 41, "disagree": 3, "too_close_to_tell": 1}, "mean_difference": -0.018, "mean_absolute_difference_as_percent_of_the_mean_size": 10.1, "mean_absolute_difference_in_changes_between_members_as_percent_of_their_mean_size": 17.4}, "HSE06 against r²SCAN": {"on_each_member's_sign": {"agree": 10, "disagree": 0}, "on_each_pair's_order": {"agree": 38, "disagree": 5, "too_close_to_tell": 2}, "mean_difference": -0.035, "mean_absolute_difference_as_percent_of_the_mean_size": 9.9, "mean_absolute_difference_in_changes_between_members_as_percent_of_their_mean_size": 19.2}, "r²SCAN with spin–orbit coupling against r²SCAN": {"on_each_member's_sign": {"agree": 10, "disagree": 0}, "on_each_pair's_order": {"agree": 37, "disagree": 6, "too_close_to_tell": 2}, "mean_difference": -0.131, "mean_absolute_difference_as_percent_of_the_mean_size": 13.4, "mean_absolute_difference_in_changes_between_members_as_percent_of_their_mean_size": 21.5}}}]}